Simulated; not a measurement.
{"formula": "CaSn3", "space_group": "Pm-3m", "property": "Bader charges", "method": {"name": "r²SCAN, with Bader's analysis of the density", "program": "our DFT code", "known_error": "In our tests on over 100 crystals, our DFT code's and VASP's mean charges of an element differed by 0.01 e in the median, and by about 0.3 e at most, in perchlorates, where our DFT code's match a calculation with all the electrons."}, "notes": ["A Bader charge is not an oxidation state: in a salt it's usually smaller, and in an alloy it also counts how the atoms share the space.", "Our own script averages the atoms' charges, and gives any maximum of the density on a bond between two like atoms of a non-metal or metalloid to those atoms.", "Electrons between the atoms, as in an electride, count as an atom's unless the density has a maximum there.", "The values leave out spin–orbit coupling.", "The remaining notes are on the crystal's structure and ground state.", "r²SCAN puts grey tin, the reference for Sn, about 0.1 eV per atom too far below white tin, the metal (against the real difference in Mehl et al., arXiv:2010.07168). So a metal's formation energy can be about 0.1 eV too high for each Sn atom, as our fit to measured intermetallics also finds, with a wide scatter. That changes its energy above the hull only where elemental Sn is a competing phase."], "caution": "The crystal's structure or ground state is in some doubt; see the notes after the results.", "structure": {"cell": {"a": 4.739}, "sites": [["Ca", "1a", 0, 0, 0], ["Sn", "3c", 0, 0.5, 0.5]], "relaxed_in": "r²SCAN", "starting_structure": "a measured one from the Crystallography Open Database"}, "values": {"mean_charges_e": {"Ca": 1.33, "Sn": -0.44}, "mean_basin_volumes_Å3": {"Ca": 14.4, "Sn": 30.7}}, "ground_state": {"method": "r²SCAN", "program": "our DFT code", "energy_above_hull_meV_per_atom": 53, "magnetic_order": "none"}, "notes_on_the_results": {"notes": ["The remaining notes are on the crystal's structure and ground state.", "Learned potentials relaxed some other structures of this formula and put them higher, and DFT didn't calculate them, so one may still be lower."]}, "run_times": {"this_property": ["Our DFT code, r²SCAN single point with Bader charges (4 atoms, 2,048 k-points): 7 s on 4 vCPUs (AMD EPYC)."]}}